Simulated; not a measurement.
{"material": "amorphous Hf₀.₅Mg₀.₅O₀.₉₁N₀.₃₉ on InGaAs₂", "family": "amorphous insulators on silicon, germanium and other cubic channels", "design": {"channel": "InGaAs2", "host": "Hf", "guest": "Mg", "share": 0.5, "nitrogen": 0.3}, "what": "one periodic stack of amorphous Hf₀.₅Mg₀.₅O₀.₉₁N₀.₃₉ and InGaAs₂(001), with two interfaces", "formula": "Ga24Hf34In24Mg34As40N30O69", "method": "A stack is periodic, with two abrupt interfaces on InGaAs₂(001), and has no native oxide, interlayer, hydrogen or fixed charge. Both of the channel's faces end in Ga and In. The insulator has just enough extra anions to take the electrons of the faces' cut bonds. The channel is an unstrained, ordered cell of eight atoms, and not a random alloy. The insulator was melted and quenched between the faces by the learned potential PET-MAD, with every mass set to 25 u, under restraints that keep the channel whole, its back bonds free of anions, the anions apart and the film unpolarised. Then r²SCAN relaxed it for up to about eight steps at one k-point, with the channel's inner planes held, and lined up the two sides by the potentials at their atoms. The insulator's edges are medians over 6 cells of the glass alone, which PET-MAD quenched and r²SCAN relaxed. They are from PBE0 with 1/ε∞ of exact exchange, in one snapshot of PET-MAD's zero-point and 300 K vibrations. The channel's edges are HSE06's at r²SCAN's lattice, with the valence edge raised as spin–orbit coupling raises r²SCAN's. The code is our DFT code, but for the channel's lattice and spin–orbit shift and the glass's ε∞, which are VASP's.", "check_against_measurements": {"summary": "This method failed its check, against internal photoemission from one group on 12 channels and photoemission from seven groups on silicon. Between channels, a change in the insulator's conduction edge over the channel's valence edge was 0.68 eV off (root mean square), where 0.5 was allowed and predicting no change gives 0.70. A change of insulator was 0.69 eV off for electrons, against 0.64, and 0.87 for holes, against 0.92. Without silica, both were about twice as far off as predicting no change. Against internal photoemission, the conduction edges of insulators other than silica lay 0.5 eV too low on silicon, on average, and 0.5 eV too high on germanium. Barriers for holes were 0.7 eV too high on average, and Al₂O₃'s and HfO₂'s on silicon 0.9 to 2.3 eV too high. Nine of the alloy channels weren't compared, SiGe among them. The channel's gap, which the barrier for electrons subtracts, is unchecked, as are the density, the permittivity and the bonds.", "properties": {}}, "caveats": ["The potential feels no long-range field, and it sets where the ions near the interface end up, and so the interface's dipole. Melting eight pairs again in r²SCAN moved their mean barriers by up to 0.7 eV, and the standard errors leave that out.", "A stack has a gap if r²SCAN gives it over 0.3 eV at its one k-point. The others are averaged in, and the mean is unsound if they are the majority.", "By our own rule, a cell is partly crystallised if its cations' strongest Bragg peak is over half a perfect crystal's. Glassy ones have 0.15 to 0.4 of it, and some lie between.", "The hybrid's gaps of these glasses can miss those of real films by about 2 eV either way. Silica's is 9.9 eV against a measured 8.9 (Afanas'ev and Stesmans, 2000)."], "against_photoemission": "This very pair wasn't compared. In the check's HfO₂ on InGaAs₂, the insulator's conduction edge over the channel's valence edge is within 0.1 eV of one group's measured value, and the barrier for holes is 0.55 eV above what follows from that group's gap of the insulator. Nitrogen moves the valence edge, and this design may miss by another amount.", "this_stack": {"electron_barrier_ev": 1.874, "hole_barrier_ev": 1.963, "r2scan_gap_at_one_k_point_ev": 1.309}, "mean_of_all_stacks": {"electron_barrier_ev": 2.397, "hole_barrier_ev": 1.441, "percent_with_a_gap": 100.0}, "partly_crystallised": false, "strongest_bragg_peak_of_the_cations": 0.24, "mean_atom_of_the_channel_faces": {"bonds_to_insulator_anions": 2.062, "bonds_to_insulator_cations": 0.5, "bonds_along_the_face": 0.0, "share_with_under_four_bonds": 0.125}, "largest_force_left_ev_angstrom": 0.385, "quench_ps": 13.8, "structure_from_learned_potential": {"lattice_angstrom": [[11.782, 0.0, 0.0], [0.0, 11.782, 0.0], [0.0, 0.0, 32.943]], "sites_fractional": [["Ga", 0.0585, 0.0195, 0.4593], ["In", 0.2429, 0.2743, 0.4362], ["Ga", 0.9796, 0.509, 0.4386], ["In", 0.2099, 0.7384, 0.4508], ["Ga", 0.5429, 0.0654, 0.4589], ["In", 0.7847, 0.2726, 0.4454], ["Ga", 0.4478, 0.4635, 0.4386], ["In", 0.7511, 0.7788, 0.4617], ["As", 0.1023, 0.3872, 0.394], ["As", 0.3956, 0.1358, 0.4061], ["As", 0.114, 0.8834, 0.4032], ["As", 0.3792, 0.6368, 0.4064], ["As", 0.6148, 0.3768, 0.405], ["As", 0.904, 0.1289, 0.4036], ["As", 0.6135, 0.8931, 0.4129], ["As", 0.8719, 0.6542, 0.4024], ["Ga", 0.9966, 0.2478, 0.3547], ["In", 0.2578, 0.0039, 0.3593], ["Ga", 0.9991, 0.754, 0.3569], ["In", 0.2553, 0.5085, 0.3566], ["Ga", 0.5045, 0.2533, 0.3571], ["In", 0.7554, 0.0057, 0.3617], ["Ga", 0.5047, 0.7571, 0.3609], ["In", 0.7517, 0.5099, 0.3593], ["As", 0.1151, 0.125, 0.3129], ["As", 0.385, 0.375, 0.3129], ["As", 0.1151, 0.625, 0.3129], ["As", 0.385, 0.875, 0.3129], ["As", 0.6151, 0.125, 0.3129], ["As", 0.885, 0.375, 0.3129], ["As", 0.6151, 0.625, 0.3129], ["As", 0.885, 0.875, 0.3129], ["Ga", 0.0, 0.0, 0.2682], ["In", 0.25, 0.25, 0.2682], ["Ga", 0.0, 0.5, 0.2682], ["In", 0.25, 0.75, 0.2682], ["Ga", 0.5, 0.0, 0.2682], ["In", 0.75, 0.25, 0.2682], ["Ga", 0.5, 0.5, 0.2682], ["In", 0.75, 0.75, 0.2682], ["As", 0.1151, 0.375, 0.2235], ["As", 0.385, 0.125, 0.2235], ["As", 0.1151, 0.875, 0.2235], ["As", 0.385, 0.625, 0.2235], ["As", 0.6151, 0.375, 0.2235], ["As", 0.885, 0.125, 0.2235], ["As", 0.6151, 0.875, 0.2235], ["As", 0.885, 0.625, 0.2235], ["Ga", 0.0, 0.25, 0.1788], ["In", 0.25, 0.0, 0.1788], ["Ga", 0.0, 0.75, 0.1788], ["In", 0.25, 0.5, 0.1788], ["Ga", 0.5, 0.25, 0.1788], ["In", 0.75, 0.0, 0.1788], ["Ga", 0.5, 0.75, 0.1788], ["In", 0.75, 0.5, 0.1788], ["As", 0.1151, 0.125, 0.1341], ["As", 0.385, 0.375, 0.1341], ["As", 0.1151, 0.625, 0.1341], ["As", 0.385, 0.875, 0.1341], ["As", 0.6151, 0.125, 0.1341], ["As", 0.885, 0.375, 0.1341], ["As", 0.6151, 0.625, 0.1341], ["As", 0.885, 0.875, 0.1341], ["Ga", 0.9914, 0.0055, 0.0925], ["In", 0.2483, 0.2507, 0.0861], ["Ga", 0.0065, 0.4938, 0.0888], ["In", 0.2651, 0.7353, 0.0895], ["Ga", 0.4936, 0.0038, 0.0901], ["In", 0.747, 0.255, 0.0861], ["Ga", 0.5047, 0.4937, 0.0867], ["In", 0.7567, 0.745, 0.0919], ["As", 0.1181, 0.3795, 0.0375], ["As", 0.3751, 0.1143, 0.0404], ["As", 0.1187, 0.8795, 0.0548], ["As", 0.3846, 0.6035, 0.0404], ["As", 0.6193, 0.3757, 0.035], ["As", 0.8781, 0.1147, 0.0424], ["As", 0.6172, 0.8723, 0.0529], ["As", 0.8824, 0.6151, 0.0451], ["Ga", 0.0151, 0.2196, 0.0009], ["In", 0.209, 0.9968, 0.9982], ["Ga", 0.0113, 0.749, 0.0157], ["In", 0.2703, 0.4691, 0.9796], ["Ga", 0.49, 0.2397, 0.9928], ["In", 0.7003, 0.0202, 0.0033], ["Ga", 0.5266, 0.7324, 0.0081], ["In", 0.7436, 0.5294, 0.9887], ["Hf", 0.6578, 0.2577, 0.535], ["O", 0.0964, 0.5942, 0.4611], ["Mg", 0.2194, 0.244, 0.9343], ["Mg", 0.3868, 0.4296, 0.6231], ["O", 0.4867, 0.6434, 0.8174], ["N", 0.443, 0.1484, 0.7346], ["Mg", 0.7415, 0.9159, 0.7458], ["O", 0.872, 0.5215, 0.9436], ["Hf", 0.4893, 0.7269, 0.7651], ["Mg", 0.207, 0.5304, 0.4958], ["Mg", 0.1908, 0.7164, 0.7419], ["Hf", 0.9573, 0.1462, 0.9019], ["Hf", 0.3455, 0.9059, 0.6137], ["Mg", 0.2541, 0.1341, 0.7338], ["Hf", 0.8111, 0.5049, 0.5193], ["N", 0.4817, 0.3193, 0.6628], ["N", 0.4961, 0.83, 0.9639], ["Hf", 0.6497, 0.3619, 0.6436], ["Hf", 0.8942, 0.8152, 0.6851], ["Mg", 0.6686, 0.2537, 0.8398], ["O", 0.5969, 0.0554, 0.6696], ["N", 0.671, 0.1413, 0.4854], ["Mg", 0.5721, 0.8869, 0.6842], ["N", 0.5614, 0.2213, 0.8883], ["O", 0.1626, 0.9442, 0.4953], ["O", 0.7224, 0.8041, 0.6908], ["O", 0.1813, 0.9831, 0.6018], ["O", 0.0502, 0.7691, 0.9641], ["Hf", 0.429, 0.9783, 0.9474], ["Mg", 0.7104, 0.6357, 0.6998], ["N", 0.5702, 0.1111, 0.9697], ["O", 0.9797, 0.0667, 0.7294], ["Hf", 0.4271, 0.2672, 0.7888], ["Hf", 0.8979, 0.5385, 0.6178], ["O", 0.5011, 0.1201, 0.8121], ["Mg", 0.4821, 0.0009, 0.7718], ["O", 0.2007, 0.9985, 0.7619], ["O", 0.1624, 0.4043, 0.9316], ["Mg", 0.9125, 0.1391, 0.6814], ["N", 0.6717, 0.3559, 0.7102], ["N", 0.7508, 0.5131, 0.6542], ["Hf", 0.8399, 0.421, 0.707], ["O", 0.4251, 0.8429, 0.6616], ["Mg", 0.1854, 0.0304, 0.9009], ["O", 0.0512, 0.7095, 0.8917], ["Hf", 0.7983, 0.0317, 0.5193], ["Mg", 0.9898, 0.4053, 0.9354], ["Mg", 0.15, 0.8329, 0.5368], ["Mg", 0.337, 0.6976, 0.6738], ["Hf", 0.8835, 0.2454, 0.5922], ["O", 0.7933, 0.1419, 0.8814], ["O", 0.0457, 0.3657, 0.8011], ["O", 0.7575, 0.6177, 0.484], ["Hf", 0.7222, 0.0313, 0.6212], ["Mg", 0.0802, 0.542, 0.6932], ["Mg", 0.4685, 0.6344, 0.9318], ["O", 0.7176, 0.3095, 0.5894], ["O", 0.1493, 0.397, 0.5274], ["Mg", 0.5936, 0.8213, 0.5542], ["N", 0.9335, 0.4055, 0.5783], ["Mg", 0.6607, 0.4555, 0.7663], ["Mg", 0.1268, 0.3813, 0.8655], ["Mg", 0.4535, 0.3516, 0.8998], ["O", 0.4208, 0.8677, 0.8024], ["O", 0.566, 0.7264, 0.8875], ["O", 0.3711, 0.4177, 0.7568], ["N", 0.4875, 0.2862, 0.5474], ["O", 0.2366, 0.2459, 0.7791], ["O", 0.4336, 0.8624, 0.5655], ["Mg", 0.5289, 0.4785, 0.5505], ["Hf", 0.1255, 0.6731, 0.8369], ["Hf", 0.1019, 0.7353, 0.6272], ["Mg", 0.952, 0.8403, 0.9207], ["N", 0.1059, 0.208, 0.8806], ["Mg", 0.2591, 0.0734, 0.4998], ["N", 0.5157, 0.9792, 0.8934], ["Hf", 0.0046, 0.9916, 0.6149], ["O", 0.0735, 0.5728, 0.6145], ["Mg", 0.4484, 0.8158, 0.8587], ["Hf", 0.451, 0.1178, 0.5569], ["Hf", 0.1869, 0.4153, 0.7693], ["N", 0.9007, 0.8356, 0.7497], ["O", 0.9259, 0.0035, 0.4865], ["Mg", 0.021, 0.2968, 0.5022], ["N", 0.3413, 0.4037, 0.4759], ["O", 0.4329, 0.046, 0.5013], ["O", 0.2647, 0.0331, 0.8465], ["O", 0.3571, 0.4993, 0.5635], ["O", 0.0195, 0.8308, 0.5754], ["Mg", 0.2597, 0.9002, 0.8094], ["N", 0.9523, 0.6175, 0.8259], ["O", 0.2551, 0.1731, 0.6741], ["Hf", 0.0379, 0.9489, 0.7682], ["O", 0.303, 0.6279, 0.9494], ["Hf", 0.8862, 0.169, 0.772], ["O", 0.9077, 0.7262, 0.6306], ["O", 0.9746, 0.4283, 0.6662], ["O", 0.7855, 0.1932, 0.6449], ["O", 0.2239, 0.3392, 0.613], ["O", 0.138, 0.1478, 0.9766], ["O", 0.35, 0.713, 0.735], ["O", 0.3303, 0.123, 0.921], ["Hf", 0.9441, 0.6618, 0.7657], ["O", 0.2108, 0.5142, 0.8293], ["O", 0.3841, 0.5407, 0.6683], ["N", 0.2631, 0.7469, 0.6051], ["O", 0.6636, 0.4242, 0.5196], ["O", 0.1651, 0.6869, 0.6827], ["Hf", 0.8975, 0.4419, 0.8175], ["N", 0.8613, 0.0199, 0.5802], ["O", 0.0138, 0.9908, 0.9102], ["O", 0.8493, 0.2105, 0.5333], ["O", 0.7454, 0.0862, 0.7552], ["O", 0.6937, 0.8572, 0.6052], ["N", 0.2785, 0.1753, 0.5495], ["O", 0.7373, 0.948, 0.9446], ["O", 0.9411, 0.2511, 0.9513], ["O", 0.0486, 0.8764, 0.6605], ["Mg", 0.6363, 0.1829, 0.7226], ["O", 0.5751, 0.347, 0.7993], ["Mg", 0.5971, 0.5811, 0.8583], ["O", 0.815, 0.2865, 0.8106], ["N", 0.9037, 0.4046, 0.4759], ["Hf", 0.3175, 0.3409, 0.5345], ["Mg", 0.6531, 0.6048, 0.6031], ["O", 0.5566, 0.4724, 0.6092], ["N", 0.5723, 0.5892, 0.7341], ["Mg", 0.1172, 0.3104, 0.6651], ["Hf", 0.2066, 0.7499, 0.9259], ["O", 0.6298, 0.0933, 0.5704], ["N", 0.0338, 0.1662, 0.6269], ["O", 0.8153, 0.7471, 0.9091], ["O", 0.1613, 0.4, 0.7114], ["O", 0.4673, 0.5125, 0.8894], ["N", 0.2587, 0.9105, 0.9429], ["Mg", 0.1059, 0.4328, 0.5832], ["Hf", 0.6531, 0.7956, 0.9326], ["N", 0.7453, 0.8589, 0.5223], ["N", 0.3896, 0.0796, 0.6152], ["O", 0.5775, 0.8781, 0.7458], ["N", 0.1174, 0.7934, 0.7919], ["O", 0.9958, 0.0734, 0.8082], ["Hf", 0.4346, 0.159, 0.6716], ["O", 0.9026, 0.2683, 0.723], ["O", 0.7556, 0.5231, 0.8563], ["Hf", 0.8373, 0.7952, 0.5739], ["O", 0.3894, 0.3336, 0.9597], ["Hf", 0.8829, 0.6013, 0.8879], ["O", 0.5381, 0.6578, 0.5594], ["Hf", 0.2225, 0.156, 0.6089], ["Hf", 0.6489, 0.0918, 0.9118], ["Mg", 0.1563, 0.1516, 0.8236], ["O", 0.9711, 0.4413, 0.877], ["Hf", 0.42, 0.1192, 0.8667], ["O", 0.1278, 0.1686, 0.4746], ["Hf", 0.4722, 0.4602, 0.7093], ["N", 0.8041, 0.6229, 0.5703], ["N", 0.8318, 0.5093, 0.7618], ["Mg", 0.3582, 0.5782, 0.8497], ["N", 0.255, 0.7014, 0.5129], ["O", 0.3639, 0.2816, 0.8475], ["Hf", 0.3616, 0.6823, 0.5591], ["N", 0.6265, 0.6513, 0.97], ["N", 0.2764, 0.7363, 0.8676], ["O", 0.9167, 0.6425, 0.7024], ["O", 0.098, 0.579, 0.7545], ["O", 0.8601, 0.9811, 0.6595]]}, "structure_after_r2scan": {"lattice_angstrom": [[11.782, 0.0, 0.0], [0.0, 11.782, 0.0], [0.0, 0.0, 32.943]], "sites_fractional": [["Ga", 0.0732, 0.991, 0.4591], ["In", 0.2451, 0.2575, 0.4364], ["Ga", 0.9842, 0.5043, 0.4392], ["In", 0.213, 0.7324, 0.454], ["Ga", 0.5491, 0.0549, 0.4579], ["In", 0.7863, 0.261, 0.4457], ["Ga", 0.4508, 0.4526, 0.4392], ["In", 0.7513, 0.7775, 0.4582], ["As", 0.1048, 0.3792, 0.3959], ["As", 0.4037, 0.1326, 0.4042], ["As", 0.1219, 0.8692, 0.4012], ["As", 0.3823, 0.63, 0.4076], ["As", 0.6181, 0.3697, 0.4048], ["As", 0.9074, 0.1232, 0.4028], ["As", 0.6131, 0.8903, 0.4103], ["As", 0.8757, 0.6512, 0.4031], ["Ga", 0.9952, 0.2468, 0.355], ["In", 0.2592, 0.0042, 0.36], ["Ga", 0.9991, 0.7516, 0.3566], ["In", 0.2542, 0.5066, 0.3581], ["Ga", 0.5061, 0.2534, 0.3564], ["In", 0.7551, 0.0066, 0.3616], ["Ga", 0.5029, 0.7532, 0.361], ["In", 0.7499, 0.5079, 0.3604], ["As", 0.1151, 0.125, 0.3129], ["As", 0.385, 0.375, 0.3129], ["As", 0.1151, 0.625, 0.3129], ["As", 0.385, 0.875, 0.3129], ["As", 0.6151, 0.125, 0.3129], ["As", 0.885, 0.375, 0.3129], ["As", 0.6151, 0.625, 0.3129], ["As", 0.885, 0.875, 0.3129], ["Ga", 0.0, 0.0, 0.2682], ["In", 0.25, 0.25, 0.2682], ["Ga", 0.0, 0.5, 0.2682], ["In", 0.25, 0.75, 0.2682], ["Ga", 0.5, 0.0, 0.2682], ["In", 0.75, 0.25, 0.2682], ["Ga", 0.5, 0.5, 0.2682], ["In", 0.75, 0.75, 0.2682], ["As", 0.1151, 0.375, 0.2235], ["As", 0.385, 0.125, 0.2235], ["As", 0.1151, 0.875, 0.2235], ["As", 0.385, 0.625, 0.2235], ["As", 0.6151, 0.375, 0.2235], ["As", 0.885, 0.125, 0.2235], ["As", 0.6151, 0.875, 0.2235], ["As", 0.885, 0.625, 0.2235], ["Ga", 0.0, 0.25, 0.1788], ["In", 0.25, 0.0, 0.1788], ["Ga", 0.0, 0.75, 0.1788], ["In", 0.25, 0.5, 0.1788], ["Ga", 0.5, 0.25, 0.1788], ["In", 0.75, 0.0, 0.1788], ["Ga", 0.5, 0.75, 0.1788], ["In", 0.75, 0.5, 0.1788], ["As", 0.1151, 0.125, 0.1341], ["As", 0.385, 0.375, 0.1341], ["As", 0.1151, 0.625, 0.1341], ["As", 0.385, 0.875, 0.1341], ["As", 0.6151, 0.125, 0.1341], ["As", 0.885, 0.375, 0.1341], ["As", 0.6151, 0.625, 0.1341], ["As", 0.885, 0.875, 0.1341], ["Ga", 0.9926, 0.0035, 0.0926], ["In", 0.25, 0.2475, 0.0861], ["Ga", 0.0085, 0.4911, 0.089], ["In", 0.2675, 0.7319, 0.0896], ["Ga", 0.4963, 0.0004, 0.0901], ["In", 0.7479, 0.2533, 0.0861], ["Ga", 0.5059, 0.4909, 0.0862], ["In", 0.7594, 0.7422, 0.0917], ["As", 0.117, 0.3732, 0.0372], ["As", 0.3739, 0.1052, 0.0403], ["As", 0.1174, 0.8735, 0.0553], ["As", 0.3848, 0.5991, 0.0396], ["As", 0.6183, 0.3698, 0.0341], ["As", 0.8769, 0.1097, 0.0428], ["As", 0.617, 0.8667, 0.0523], ["As", 0.8836, 0.609, 0.0447], ["Ga", 0.0142, 0.212, 0.0013], ["In", 0.2062, 0.9849, 0.9977], ["Ga", 0.0132, 0.7417, 0.0158], ["In", 0.2692, 0.4597, 0.9799], ["Ga", 0.4881, 0.229, 0.9932], ["In", 0.7029, 0.0133, 0.0031], ["Ga", 0.529, 0.725, 0.0077], ["In", 0.7468, 0.5218, 0.9882], ["Hf", 0.6609, 0.2429, 0.5346], ["O", 0.0974, 0.5884, 0.4639], ["Mg", 0.2229, 0.2317, 0.9374], ["Mg", 0.3924, 0.4013, 0.6244], ["O", 0.4892, 0.6125, 0.8166], ["N", 0.4493, 0.1312, 0.7359], ["Mg", 0.7444, 0.9213, 0.752], ["O", 0.8705, 0.508, 0.9412], ["Hf", 0.4931, 0.7072, 0.7673], ["Mg", 0.2147, 0.5126, 0.4937], ["Mg", 0.1931, 0.6984, 0.7404], ["Hf", 0.9583, 0.1323, 0.9029], ["Hf", 0.3517, 0.8826, 0.6139], ["Mg", 0.2574, 0.1095, 0.7331], ["Hf", 0.7792, 0.5134, 0.5089], ["N", 0.4897, 0.2903, 0.6618], ["N", 0.4919, 0.8133, 0.9616], ["Hf", 0.655, 0.3369, 0.6431], ["Hf", 0.886, 0.7936, 0.6835], ["Mg", 0.679, 0.2406, 0.8415], ["O", 0.5958, 0.0149, 0.6639], ["N", 0.6792, 0.1294, 0.4835], ["Mg", 0.5775, 0.8562, 0.6842], ["N", 0.5633, 0.2099, 0.887], ["O", 0.1741, 0.9043, 0.4956], ["O", 0.7178, 0.7628, 0.6841], ["O", 0.1837, 0.9661, 0.6035], ["O", 0.052, 0.7554, 0.9638], ["Hf", 0.4295, 0.9667, 0.9499], ["Mg", 0.6944, 0.6053, 0.6971], ["N", 0.5702, 0.1017, 0.9695], ["O", 0.9841, 0.0578, 0.7294], ["Hf", 0.4188, 0.2437, 0.7894], ["Hf", 0.9076, 0.5099, 0.6129], ["O", 0.4847, 0.0941, 0.8132], ["Mg", 0.4804, 0.9789, 0.7715], ["O", 0.2037, 0.9718, 0.761], ["O", 0.161, 0.391, 0.9325], ["Mg", 0.904, 0.1193, 0.6817], ["N", 0.67, 0.3518, 0.7102], ["N", 0.7604, 0.4929, 0.6516], ["Hf", 0.8414, 0.4083, 0.7055], ["O", 0.4301, 0.8102, 0.6605], ["Mg", 0.1847, 0.0166, 0.9024], ["O", 0.0503, 0.695, 0.8907], ["Hf", 0.8104, 0.0193, 0.518], ["Mg", 0.9874, 0.3923, 0.9343], ["Mg", 0.1625, 0.8036, 0.5423], ["Mg", 0.3512, 0.6684, 0.678], ["Hf", 0.8862, 0.2152, 0.5919], ["O", 0.7951, 0.133, 0.8808], ["O", 0.0315, 0.3305, 0.7921], ["O", 0.7033, 0.6161, 0.4752], ["Hf", 0.721, 0.0071, 0.6197], ["Mg", 0.0877, 0.5243, 0.6956], ["Mg", 0.4672, 0.6275, 0.933], ["O", 0.7287, 0.2988, 0.587], ["O", 0.1536, 0.3822, 0.5262], ["Mg", 0.6015, 0.7966, 0.5516], ["N", 0.9588, 0.3683, 0.5797], ["Mg", 0.6648, 0.4477, 0.7682], ["Mg", 0.1356, 0.3677, 0.8704], ["Mg", 0.4551, 0.3397, 0.9007], ["O", 0.4237, 0.8467, 0.8035], ["O", 0.5661, 0.7173, 0.8863], ["O", 0.3683, 0.3934, 0.7575], ["N", 0.4898, 0.2671, 0.5474], ["O", 0.2368, 0.2197, 0.7797], ["O", 0.4422, 0.8372, 0.5664], ["Mg", 0.5256, 0.4554, 0.5519], ["Hf", 0.1241, 0.653, 0.836], ["Hf", 0.1037, 0.7148, 0.6292], ["Mg", 0.9517, 0.8244, 0.9207], ["N", 0.106, 0.1932, 0.8815], ["Mg", 0.2709, 0.04, 0.5001], ["N", 0.5156, 0.9683, 0.8951], ["Hf", 0.0093, 0.9741, 0.6167], ["O", 0.0773, 0.5577, 0.6097], ["Mg", 0.4459, 0.8136, 0.8618], ["Hf", 0.4558, 0.0974, 0.5568], ["Hf", 0.1848, 0.3922, 0.768], ["N", 0.8916, 0.827, 0.7488], ["O", 0.9383, 0.9904, 0.485], ["Mg", 0.9903, 0.3237, 0.5169], ["N", 0.3438, 0.3863, 0.4749], ["O", 0.4434, 0.0253, 0.5002], ["O", 0.264, 0.013, 0.8481], ["O", 0.3564, 0.4756, 0.5654], ["O", 0.0204, 0.8141, 0.5752], ["Mg", 0.2591, 0.8767, 0.8108], ["N", 0.9533, 0.6031, 0.8249], ["O", 0.2706, 0.1388, 0.6743], ["Hf", 0.0376, 0.9361, 0.7667], ["O", 0.2993, 0.6154, 0.9478], ["Hf", 0.9059, 0.1711, 0.7728], ["O", 0.9071, 0.702, 0.6286], ["O", 0.9797, 0.4215, 0.6658], ["O", 0.7791, 0.1751, 0.6435], ["O", 0.2286, 0.3156, 0.6146], ["O", 0.1353, 0.1366, 0.9772], ["O", 0.3534, 0.6992, 0.7376], ["O", 0.3288, 0.1082, 0.9229], ["Hf", 0.95, 0.6608, 0.7652], ["O", 0.2074, 0.4909, 0.8319], ["O", 0.392, 0.5114, 0.6697], ["N", 0.2535, 0.7382, 0.5987], ["O", 0.653, 0.4078, 0.5168], ["O", 0.1831, 0.6609, 0.6807], ["Hf", 0.9028, 0.4309, 0.8148], ["N", 0.8703, 0.0157, 0.5793], ["O", 0.013, 0.9759, 0.9108], ["O", 0.8549, 0.2009, 0.53], ["O", 0.756, 0.0883, 0.761], ["O", 0.7037, 0.8372, 0.6007], ["N", 0.2836, 0.152, 0.549], ["O", 0.7385, 0.9375, 0.9448], ["O", 0.9399, 0.239, 0.9514], ["O", 0.0461, 0.8548, 0.6617], ["Mg", 0.6368, 0.2024, 0.7435], ["O", 0.5817, 0.3082, 0.7911], ["Mg", 0.5966, 0.5697, 0.8601], ["O", 0.8118, 0.2828, 0.8085], ["N", 0.892, 0.4109, 0.4754], ["Hf", 0.3198, 0.318, 0.5336], ["Mg", 0.6625, 0.5788, 0.6019], ["O", 0.5618, 0.4487, 0.6095], ["N", 0.5657, 0.5678, 0.7346], ["Mg", 0.1025, 0.2945, 0.6629], ["Hf", 0.2045, 0.738, 0.9249], ["O", 0.6358, 0.0791, 0.5688], ["N", 0.0341, 0.1454, 0.6306], ["O", 0.8134, 0.7344, 0.9069], ["O", 0.1608, 0.3725, 0.7108], ["O", 0.4678, 0.5015, 0.8916], ["N", 0.2587, 0.8974, 0.9434], ["Mg", 0.1259, 0.4174, 0.5835], ["Hf", 0.6549, 0.7861, 0.9314], ["N", 0.7566, 0.8443, 0.5198], ["N", 0.3966, 0.0556, 0.6143], ["O", 0.5861, 0.8603, 0.7464], ["N", 0.1066, 0.7707, 0.7891], ["O", 0.0027, 0.059, 0.8079], ["Hf", 0.4504, 0.1293, 0.6726], ["O", 0.9016, 0.2547, 0.7195], ["O", 0.7538, 0.5102, 0.8537], ["Hf", 0.847, 0.7722, 0.5718], ["O", 0.386, 0.3206, 0.9595], ["Hf", 0.8819, 0.5881, 0.8857], ["O", 0.5452, 0.6327, 0.5591], ["Hf", 0.2316, 0.134, 0.6113], ["Hf", 0.6487, 0.0814, 0.9118], ["Mg", 0.1571, 0.1325, 0.8255], ["O", 0.9743, 0.4258, 0.8744], ["Hf", 0.4164, 0.1058, 0.8685], ["O", 0.1598, 0.1238, 0.4671], ["Hf", 0.4779, 0.4293, 0.7108], ["N", 0.8119, 0.5999, 0.5641], ["N", 0.8364, 0.5045, 0.7582], ["Mg", 0.3581, 0.5626, 0.8505], ["N", 0.271, 0.6759, 0.5122], ["O", 0.3638, 0.2684, 0.8492], ["Hf", 0.3674, 0.6604, 0.5597], ["N", 0.6306, 0.6444, 0.9697], ["N", 0.2747, 0.7252, 0.8656], ["O", 0.9588, 0.6434, 0.703], ["O", 0.1112, 0.5554, 0.7567], ["O", 0.8565, 0.9608, 0.6589]]}, "definitions": "The barrier for holes is the channel's valence edge less the insulator's, and that for electrons is the insulator's conduction edge less the channel's. By our own rule, the glass's valence edge passes over one filled level for every 20 anions, which in oxides usually puts it 0.2 to 0.7 eV under the highest, and with nitrogen can put it further. Its conduction edge passes over up to as many empty levels that are spread over fewer than ten atoms.", "run_times": ["r²SCAN and HSE06 on the channel's crystal in our DFT code (8 atoms): 279 s on 16 vCPUs (AMD EPYC).", "melt, quench and vibrations of the glass with PET-MAD, 6 runs (115 atoms): 2,309 to 3,335 s each on 4 vCPUs (AMD EPYC).", "r²SCAN relaxation of the glass in our DFT code, 6 runs (115 atoms): 183 to 632 s each on 16 vCPUs (AMD EPYC, Intel Xeon).", "levels of the glass in our DFT code, once with HSE06 and twice with dielectric-dependent PBE0, 6 runs (115 atoms): 439 to 1,338 s each on 16 vCPUs (AMD EPYC, Intel Xeon).", "melt and quench of the insulator on the channel with PET-MAD, 10 runs (255 atoms): 641 to 2,987 s each on 16 vCPUs (AMD EPYC, Intel Xeon).", "r²SCAN relaxation of the stack in our DFT code, 10 runs (255 atoms): 473 to 899 s each on 16 vCPUs (AMD EPYC, Intel Xeon)."]}